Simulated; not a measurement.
{"formula": "Sr2CaO3", "space_group": "P-3m1", "property": "point defect", "of": {"defect": "interstitial Ca"}, "method": {"name": "HSE06 supercell at one k-point, with the atoms held where r²SCAN left them after a search in PBEsol, and corrected for its size", "program": "VASP 6.6.1, with our DFT code for the band gap and the permittivities, and pydefect 0.10.1 for the correction"}, "notes": ["Charges from +2 to 0 were calculated, in a supercell of 54 atoms whose images lie 10.7 Å apart. There, at one mean-value k-point, away from Γ, VASP relaxed seven defect structures with PBEsol, and then, with r²SCAN, the best at each charge that the defect held. A relaxation stops, often at its first step in the second functional, once it is predicted to gain under 4 meV more in the first or 8 meV in the second, and that gain is counted. One that runs out of steps may have up to 50 meV left. The size correction (after Kumagai and Oba) uses a static permittivity of 16.2 to 16.4 by axis.", "Only its likeliest places were calculated, so a lower one may have been missed. Only the nearest neighbours are listed, so longer bonds may be left out.", "The remaining notes are on the crystal's structure and ground state.", "The gap in r²SCAN is typically 20 to 30% too narrow, by our tests."], "caution": "Some of these results are doubtful; see the notes after them.", "structure": {"cell": {"a": 3.561, "c": 8.746}, "sites": [["Sr", "2d", "1/3", "2/3", 0.327], ["Ca", "1a", 0, 0, 0], ["O", "1b", 0, 0, 0.5], ["O", "2d", "1/3", "2/3", 0.8459]], "relaxed_in": "r²SCAN", "starting_structure": "a calculated one from the Open Quantum Materials Database"}, "values": {"host_band_gap_eV": 4.87, "stable_charges": null, "transition_levels": [{"charges": "+2/+1", "above_valence_band_eV": null, "below_conduction_band_eV": null}, {"charges": "+1/0", "above_valence_band_eV": null, "below_conduction_band_eV": null}]}, "ground_state": {"method": "r²SCAN", "program": "our DFT code", "energy_above_hull_meV_per_atom": 25, "magnetic_order": "none"}, "notes_on_the_results": {"notes": ["VASP then ran HSE06 on two of the defect's structures and on the perfect cell, with the atoms held. Those are the states that were stable in r²SCAN or might become so, and the hybrid hasn't tested any other charge. The valence-band top is the perfect cell's highest level, moved by r²SCAN's step from its k-point to the true top, and the gap of 4.9 eV is HSE06's by our DFT code.", "As the Fermi level rises through the gap, the defect's charge seems to go from +2 to +1, then 0. (+2/+1) isn't settled: at a charge of +1, the search for a trapped electron found only one that has at most a quarter of its orbital on any one atom, and whose depth this method can't give. Such a carrier can still be a small polaron that one atom shares with its neighbours. By r²SCAN or r²SCAN+rVV10, with the self-interaction taken out, most that we examined had over two thirds of their orbital on seven atoms. (+1/0) isn't settled: at a charge of +1, the search for a trapped electron found only one that has at most a quarter of its orbital on any one atom, and whose depth this method can't give. It isn't known whether the defect can turn negative.", "Counting from the valence-band top, the study from r²SCAN's energies, in the same gap, has (+2/+1) not settled; (+1/0) not settled. Not all of that study's levels are settled.", "At a charge of +2, it has 4 O at 2.11 to 2.16 Å.", "In HSE06 some of the charge is in a band at a charge of +1, so that state is left out.", "These further numbers aren't settled. A state at a charge of +1 isn't counted, since some of the charge is in a band. If it is counted, then by HSE06's own states, at +2 and +1, (+2/+1) lies 0.31 eV below the conduction-band bottom. The energy of an electron in a wide orbital depends on the cell. At its one k-point, the perfect crystal's lowest empty level lies 0.35 eV above the conduction-band bottom, and the electron gains up to 0.15 eV by exchange with itself.", "HSE06 often makes so wide a gap too narrow, by a few tenths of an eV or, in the widest, by over 2 eV, so levels may lie further from one edge or both than is given, and one just inside the true gap may be missed."], "on_the_method": {"known_error": "This sort of defect wasn't checked systematically, but donors' levels deeper than 0.1 eV were 0.3 eV from measured ones on average, and anion vacancies' 0.5 eV."}}, "run_times": {"this_property": ["Our DFT code, r²SCAN single point (6 atoms, 144 k-points): 5 s on 4 vCPUs (AMD EPYC).", "Our DFT code, HSE06 single point with band energies (6 atoms, 81 k-points, bands at 1 k-point): 13 s on 16 vCPUs (AMD EPYC).", "Our DFT code, r²SCAN single point with band energies (6 atoms, 243 k-points, bands at 4 k-points): 5 s on 4 vCPUs (AMD EPYC).", "Our DFT code, r²SCAN DFPT Γ-point phonons, permittivity and Born charges with their ground state (6 atoms, 144 k-points, further k-points of its own for the field's response): 26 s on 4 vCPUs (AMD EPYC).", "pydefect, finite-size charge corrections, 14 runs: 2 to 4 s each on 4 vCPUs, summing to 33 s.", "Its runs, timed or not, include those on the perfect crystal, and the semilocal search for the defect's structures."]}}